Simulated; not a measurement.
{"formula": "CaY2Ga9", "space_group": "P4/mmm", "property": "Bader charges", "method": {"name": "r²SCAN, with Bader's analysis of the density", "program": "our DFT code", "known_error": "In our tests on over 100 crystals, our DFT code's and VASP's mean charges of an element differed by 0.01 e in the median, and by about 0.3 e at most, in perchlorates, where our DFT code's match a calculation with all the electrons."}, "notes": ["Sites are numbered by element in the order of the structure's list, and are given only where an element's atoms differ by 0.05 e or more.", "A Bader charge is not an oxidation state: in a salt it's usually smaller, and in an alloy it also counts how the atoms share the space.", "Our own script averages the atoms' charges, and gives any maximum of the density on a bond between two like atoms of a non-metal or metalloid to those atoms.", "Electrons between the atoms, as in an electride, count as an atom's unless the density has a maximum there."], "values": {"mean_charges_e": {"Ca": 1.24, "Y": 1.49, "Ga": -0.47}, "charges_of_unlike_sites_e": {"Ga1": -0.4, "Ga2": -0.51, "Ga3": -0.5, "Ga4": -0.45}, "mean_basin_volumes_Å3": {"Ca": 12.7, "Y": 15.3, "Ga": 21.0}}, "structure": {"cell": {"a": 4.26, "c": 12.782}, "sites": [["Ca", "1a", 0, 0, 0], ["Y", "2g", 0, 0, 0.3353], ["Ga", "1c", 0.5, 0.5, 0], ["Ga", "2e", 0, 0.5, 0.5], ["Ga", "2h", 0.5, 0.5, 0.3339], ["Ga", "4i", 0, 0.5, 0.1665]], "relaxed_in": "r²SCAN", "starting_structure": "a calculated one from the Alexandria database"}, "ground_state": {"method": "r²SCAN", "program": "our DFT code", "energy_above_hull_meV_per_atom": 113, "magnetic_order": "none"}, "run_times": {"this_property": ["Our DFT code, r²SCAN single point with Bader charges (12 atoms, 384 k-points): 26 s on 4 vCPUs (AMD EPYC)."]}}